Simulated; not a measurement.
{"formula": "Ba2ReO5", "space_group": "Pnma", "property": "a calculation that gave no result", "of": {"calculation": "magnetocrystalline anisotropy", "settings": {"functional": "r2SCAN", "self-consistent": true}}, "method": {"name": "magnetocrystalline anisotropy, for the crystal as relaxed in r²SCAN", "program": "dft"}, "notes": ["The remaining notes are on the crystal's structure and ground state.", "The magnetic orders were compared without spin–orbit coupling, which is strong on Re, and can change which is lowest.", "r²SCAN can choose the wrong magnetic order, or give one to a crystal that really has none."], "caution": "The crystal's structure or ground state is in some doubt; see the notes after the results.", "structure": {"cell": {"a": 7.31, "b": 5.817, "c": 11.452}, "sites": [["Ba", "4c", 0.0315, 0.25, 0.2106], ["Ba", "4c", 0.3313, 0.25, 0.9224], ["Re", "4c", 0.3261, 0.25, 0.5646], ["O", "4a", 0, 0, 0], ["O", "4c", 0.226, 0.25, 0.4123], ["O", "4c", 0.4765, 0.25, 0.69], ["O", "8d", 0.1702, 0.0139, 0.6167]], "relaxed_in": "r²SCAN", "starting_structure": "a measured one from the Crystallography Open Database"}, "ground_state": {"method": "r²SCAN", "program": "dft", "energy_above_hull_meV_per_atom": 0, "magnetic_order": "antiferromagnetic"}, "notes_on_the_results": {"notes": ["The anisotropy is not settled, since letting the spins cant changes it by more than their canting explains, as where the runs fill the orbitals in different ways. The finest k-mesh has 32 points, with a smearing of 0.05 eV.", "The remaining notes are on the crystal's structure and ground state.", "Against the structure on which the magnetic orders were first compared, the lowest one's relaxation strains the crystal by up to 2.0% and shifts atoms by up to 0.07 Å.", "Without a U, the gap in r²SCAN of a compound with moments on an open d shell can be several times too narrow."]}, "run_times": {"this_calculation": ["r²SCAN single point with force-theorem magnetic anisotropy, stopped by an error (32 atoms, 32 k-points, spin-polarised): 2.8 min on 16 vCPUs (AMD EPYC).", "r²SCAN single point (32 atoms, 32 k-points, spin-polarised): 61 s on 16 vCPUs (AMD EPYC).", "pymatgen, Ewald sums of magnetic dipoles: 1 s on 4 vCPUs (AMD EPYC).", "r²SCAN+SOC single point, 6 runs (32 atoms, 32 k-points): 4.4 to 17 min each on 16 vCPUs (AMD EPYC), summing to 54 min.", "Together these used 15 vCPU-hours."]}}